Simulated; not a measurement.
{"material": "Tl(0001) on MgTiO₃(10−14) (ilmenite structure)", "family": "metal films on oxides and halides", "design": {"metal": "Tl(0001)", "substrate": "MgTiO3(10-14)"}, "interface": "Tl(0001) on MgTiO₃(10−14) (ilmenite structure)", "metal_structure": "hcp", "model": "A clean film on a clean face, at 0 K. It is strained to a common cell with at least six of its atoms to a layer, and never to a smaller one or a multiple of that, even where the two lattices match, so it usually meets the face at many different sites. The work of adhesion is the work to part them, or twice the metal's surface energy if that is less. The contact angle follows from it by the Young–Dupré equation.", "method": "r²SCAN+rVV10 with PAW at 450 eV, in the DFT code. The learned potential PET-MAD searched for the face's reconstruction and the film's placing, and DFT relaxed the lowest that it found, with the ceramic's lower half held and the film's outer layers rigid. There is no dipole correction. Each material's crystal and surface energy, and an insulator's band edges, were calculated once beforehand, and aren't among this design's timed runs.", "check_against_measurements": {"summary": "The work of adhesion was compared with published wetting, mostly read at second hand (Harding 1970, Ogino 1973, Li 1992, Gladkikh 2015, and others). Nearly all is of liquid drops, whose works were divided by 0.78, the median ratio of the liquids' measured tensions to the calculated surface energies. On 46 pairs, changes were 0.73 J/m² off, against 0.84 for predicting none, but changes of substrate alone were no better than predicting none, and Fe, Co and Ni on silica came out about 1 J/m² too low. So the least change is supported only for a change of metal. A single contact angle, fitted to all pairs, does better, at 0.60. Pairs that reacted in the laboratory were left out, though some are allowed here, such as Ti on MgO. The angle was not scored, and the height and the barrier are unchecked. Three pairs that were found later, on Y₂O₃ and BaTiO₃, were missed by 0.4 to 0.6 J/m², and leave those figures nearly as they are. Only 16 of the listed crystals were compared, so the rest are unchecked, as are films of Sb, Bi and compounds.", "properties": {"work of adhesion": {"bar": "missed, with an error in a change of 0.73 J/m² where at most 0.45 was allowed, and 73% of signs right where 80% were needed", "least_change_taken_as_resolved": "0.8 J/m²"}}, "failed": {"a work of adhesion's change between two substrates": "an error in a change of 0.68 J/m², against a bar of 0.45 and 0.60 for predicting no change"}}, "warnings": ["A barrier below about 1 eV may be no barrier at all, since r²SCAN's Fermi level stops near its own conduction edge, which lies up to 0.8 eV below HSE06's.", "There is no Hubbard U, and no spin unless the metal is a magnet, so electrons that pass to the oxide's cations are poorly described."], "work_of_adhesion_J_per_m2": 0.47, "work_to_part_J_per_m2": 0.47, "work_to_part_before_sides_relax_J_per_m2": 0.52, "work_to_part_by_PET_MAD_J_per_m2": 0.29, "given_back_as_sides_relax_J_per_m2": {"film": 0.02, "ceramic": 0.03}, "contact_angle_degrees": 90, "metal_surface_energy_J_per_m2": 0.47, "ceramic_surface_energy_mean_of_both_faces_J_per_m2": 1.35, "first_layer_above_highest_ceramic_atom_angstrom": 2.23, "first_layer_to_nearest_ceramic_atom": {"Tl–O": {"least_angstrom": 2.56, "mean_angstrom": 3.02, "film_atoms": 11, "film_atoms_near_the_least": 4, "near_means_within_angstrom": 0.35}, "Tl–Mg": {"least_angstrom": 3.45, "mean_angstrom": 3.99, "film_atoms": 11, "film_atoms_near_the_least": 5, "near_means_within_angstrom": 0.35}, "Tl–Ti": {"least_angstrom": 3.53, "mean_angstrom": 3.92, "film_atoms": 11, "film_atoms_near_the_least": 4, "near_means_within_angstrom": 0.35}}, "in_the_top_angstrom_of_a_cell_of_the_bare_face": "3 O and 1 Ti", "area_angstrom2": 112.4, "film_principal_strains": [-0.0019, -0.029], "angle_as_laid_between_film_shortest_in_plane_bond_and_face_shortest_repeat_degrees": 22.8, "k_mesh": [3, 2, 1], "electron_barrier_with_HSE06_edges_eV": 0.85, "ceramic_HSE06_gap_on_its_mesh_eV": 5.34, "barrier_range_over_the_middle_atoms_eV": 0.15, "barrier_definition": "The bulk's HSE06 conduction edge, lined up on the electrostatic potential at the slab's middle atoms, less the slab's r²SCAN+rVV10 Fermi level. The range is the span of those atoms' line-ups. That span is between single sites of a thin, relaxed slab, and isn't the mean's error. In 173 test designs the innermost atoms alone moved the mean by at most about 0.25 eV.", "bulk_HSE06_and_r2SCAN_edges_seconds_on_16_CPUs": 20, "crystals": ["MgTiO₃ is indexed in R-3, with a = 5.043 Å, c = 13.833 Å, as DFT relaxed it. It started from the Crystallography Open Database's entry 9003758, which PET-MAD relaxed first."], "structure_relaxed_by_PET_MAD": {"cell_angstrom": [[-3.312, 8.345, 0.0], [-11.811, -4.172, 0.0], [0.0, 0.0, 32.527]], "elements": ["O", "O", "O", "O", "O", "O", "O", "O", "O", "Mg", "Mg", "Mg", "Ti", "Ti", "Ti", "Ti", "Ti", "Ti", "Mg", "Mg", "Mg", "O", "O", "O", "O", "O", "O", "O", "O", "O", "O", "O", "O", "O", "O", "O", "O", "O", "O", "Mg", "Mg", "Mg", "Ti", "Ti", "Ti", "Ti", "Ti", "Ti", "Mg", "Mg", "Mg", "O", "O", "O", "O", "O", "O", "O", "O", "O", "O", "O", "O", "O", "O", "O", "O", "O", "O", "Mg", "Mg", "Mg", "Ti", "Ti", "Ti", "Ti", "Ti", "Ti", "Mg", "Mg", "Mg", "O", "O", "O", "O", "O", "O", "O", "O", "O", "O", "O", "O", "O", "O", "O", "O", "O", "O", "Mg", "Mg", "Mg", "Ti", "Ti", "Ti", "Ti", "Ti", "Ti", "Mg", "Mg", "Mg", "O", "O", "O", "O", "O", "O", "O", "O", "O", "Tl", "Tl", "Tl", "Tl", "Tl", "Tl", "Tl", "Tl", "Tl", "Tl", "Tl", "Tl", "Tl", "Tl", "Tl", "Tl", "Tl", "Tl", "Tl", "Tl", "Tl", "Tl", "Tl", "Tl", "Tl", "Tl", "Tl", "Tl", "Tl", "Tl", "Tl", "Tl", "Tl", "Tl", "Tl", "Tl", "Tl", "Tl", "Tl", "Tl", "Tl", "Tl", "Tl", "Tl"], "positions_angstrom": [[-9.912, 2.451, 5.5], [-12.745, -1.721, 5.5], [-7.08, 6.624, 5.5], [-12.608, 3.218, 6.184], [-3.63, 3.218, 6.184], [-6.463, -0.955, 6.184], [-7.519, 4.124, 6.15], [-10.352, -0.049, 6.15], [-1.374, -0.049, 6.15], [-14.564, 3.898, 6.618], [-5.586, 3.898, 6.618], [-8.418, -0.275, 6.618], [-11.406, 1.843, 6.478], [-2.428, 1.843, 6.478], [-8.574, 6.015, 6.478], [-8.815, 3.041, 6.797], [-11.648, -1.131, 6.797], [-5.982, 7.214, 6.797], [-11.886, 4.89, 7.056], [-2.908, 4.89, 7.056], [-5.741, 0.718, 7.056], [-9.894, 4.713, 7.119], [-12.727, 0.54, 7.119], [-3.748, 0.54, 7.119], [-10.54, -2.712, 7.176], [-4.874, 5.633, 7.176], [-7.707, 1.461, 7.176], [-10.497, 2.239, 8.0], [-1.518, 2.239, 8.0], [-7.664, 6.412, 8.0], [-8.418, -1.578, 8.139], [-2.752, 6.767, 8.139], [-5.585, 2.595, 8.139], [-8.263, 3.43, 8.873], [-11.096, -0.743, 8.873], [-2.118, -0.743, 8.873], [-12.288, 4.28, 8.94], [-3.309, 4.28, 8.94], [-6.142, 0.107, 8.94], [-10.276, 3.95, 9.203], [-13.109, -0.222, 9.203], [-4.131, -0.222, 9.203], [-10.104, -2.263, 9.178], [-4.438, 6.082, 9.178], [-7.271, 1.909, 9.178], [-13.548, 3.1, 9.631], [-4.57, 3.1, 9.631], [-7.402, -1.072, 9.631], [-10.489, 1.04, 9.638], [-1.51, 1.04, 9.638], [-7.656, 5.212, 9.638], [-11.334, -3.472, 9.895], [-5.668, 4.873, 9.895], [-8.5, 0.7, 9.895], [-9.699, 5.748, 9.95], [-12.532, 1.576, 9.95], [-3.553, 1.576, 9.95], [-9.06, -1.806, 10.678], [-3.394, 6.539, 10.678], [-6.227, 2.367, 10.678], [-10.335, 2.782, 10.856], [-1.357, 2.782, 10.856], [-4.19, -1.39, 10.856], [-13.009, 3.565, 11.613], [-4.03, 3.565, 11.614], [-6.864, -0.608, 11.614], [-8.064, 4.446, 11.663], [-10.899, 0.275, 11.663], [-1.92, 0.275, 11.662], [-15.051, 4.11, 11.872], [-6.072, 4.107, 11.876], [-8.906, -0.066, 11.875], [-12.002, 2.039, 11.896], [-3.023, 2.039, 11.898], [-9.168, 6.212, 11.896], [-9.308, 3.24, 12.343], [-12.143, -0.933, 12.344], [-3.162, -0.933, 12.344], [-9.117, -2.971, 12.31], [-3.451, 5.374, 12.308], [-6.285, 1.202, 12.31], [-10.421, 5.027, 12.61], [-13.255, 0.856, 12.614], [-4.278, 0.855, 12.61], [-8.304, 1.715, 12.698], [-11.137, -2.455, 12.694], [-5.47, 5.887, 12.698], [-10.983, 2.546, 13.413], [-2.005, 2.545, 13.417], [-4.836, -1.627, 13.413], [-8.907, -1.269, 13.549], [-3.239, 7.075, 13.542], [-6.069, 2.904, 13.553], [-8.859, 3.678, 14.392], [-11.692, -0.491, 14.398], [-2.712, -0.492, 14.394], [-12.822, 4.588, 14.462], [-3.847, 4.583, 14.474], [-6.681, 0.412, 14.466], [-10.833, 4.384, 14.479], [-1.856, 4.386, 14.484], [-4.688, 0.213, 14.476], [-7.785, 2.105, 14.723], [-10.61, -2.058, 14.722], [-4.95, 6.28, 14.722], [-14.131, 3.3, 15.045], [-5.149, 3.291, 15.061], [-7.978, -0.886, 15.055], [-11.001, 1.261, 14.946], [-2.015, 1.256, 14.952], [-8.171, 5.428, 14.943], [-9.053, 1.027, 15.431], [-11.874, -3.154, 15.418], [-6.221, 5.2, 15.424], [-6.818, -2.28, 15.378], [-12.964, 1.898, 15.391], [-3.99, 1.886, 15.393], [-9.506, -1.489, 16.065], [-3.837, 6.859, 16.055], [-6.678, 2.684, 16.061], [-9.799, 0.383, 18.444], [-12.88, 1.871, 18.412], [-15.802, 0.037, 18.692], [-6.931, 2.296, 18.586], [-13.008, 5.317, 18.477], [-15.95, 3.433, 18.557], [-18.818, 1.548, 18.468], [-9.963, 3.83, 18.53], [-12.781, -1.519, 18.516], [-19.018, 5.006, 18.361], [-10.05, 7.227, 18.644], [-8.083, 0.699, 21.498], [-11.09, 2.263, 21.424], [-13.981, 0.365, 21.473], [-16.935, -1.574, 21.494], [-11.235, 5.652, 21.455], [-14.151, 3.743, 21.484], [-17.083, 1.849, 21.466], [-8.179, 4.157, 21.456], [-14.289, 7.16, 21.398], [-17.215, 5.301, 21.445], [-20.088, 3.402, 21.456], [-9.989, 0.447, 24.268], [-13.04, 1.964, 24.268], [-15.96, 0.068, 24.268], [-7.068, 2.344, 24.268], [-13.17, 5.378, 24.268], [-16.09, 3.481, 24.268], [-19.01, 1.585, 24.268], [-10.119, 3.861, 24.268], [-12.909, -1.45, 24.268], [-19.141, 4.999, 24.268], [-10.25, 7.275, 24.268], [-7.998, 0.573, 27.027], [-11.049, 2.091, 27.027], [-13.969, 0.194, 27.027], [-16.889, -1.702, 27.027], [-11.18, 5.504, 27.027], [-14.1, 3.608, 27.027], [-17.02, 1.711, 27.027], [-8.129, 3.987, 27.027], [-14.231, 7.022, 27.027], [-17.151, 5.125, 27.027], [-20.071, 3.229, 27.027]]}, "structure_relaxed_by_DFT": {"cell_angstrom": [[-3.312, 8.345, 0.0], [-11.811, -4.172, 0.0], [0.0, 0.0, 32.527]], "elements": ["O", "O", "O", "O", "O", "O", "O", "O", "O", "Mg", "Mg", "Mg", "Ti", "Ti", "Ti", "Ti", "Ti", "Ti", "Mg", "Mg", "Mg", "O", "O", "O", "O", "O", "O", "O", "O", "O", "O", "O", "O", "O", "O", "O", "O", "O", "O", "Mg", "Mg", "Mg", "Ti", "Ti", "Ti", "Ti", "Ti", "Ti", "Mg", "Mg", "Mg", "O", "O", "O", "O", "O", "O", "O", "O", "O", "O", "O", "O", "O", "O", "O", "O", "O", "O", "Mg", "Mg", "Mg", "Ti", "Ti", "Ti", "Ti", "Ti", "Ti", "Mg", "Mg", "Mg", "O", "O", "O", "O", "O", "O", "O", "O", "O", "O", "O", "O", "O", "O", "O", "O", "O", "O", "Mg", "Mg", "Mg", "Ti", "Ti", "Ti", "Ti", "Ti", "Ti", "Mg", "Mg", "Mg", "O", "O", "O", "O", "O", "O", "O", "O", "O", "Tl", "Tl", "Tl", "Tl", "Tl", "Tl", "Tl", "Tl", "Tl", "Tl", "Tl", "Tl", "Tl", "Tl", "Tl", "Tl", "Tl", "Tl", "Tl", "Tl", "Tl", "Tl", "Tl", "Tl", "Tl", "Tl", "Tl", "Tl", "Tl", "Tl", "Tl", "Tl", "Tl", "Tl", "Tl", "Tl", "Tl", "Tl", "Tl", "Tl", "Tl", "Tl", "Tl", "Tl"], "positions_angstrom": [[-9.912, 2.451, 5.5], [-12.745, -1.721, 5.5], [-7.08, 6.624, 5.5], [-12.608, 3.218, 6.184], [-3.63, 3.218, 6.184], [-6.463, -0.955, 6.184], [-7.519, 4.124, 6.15], [-10.352, -0.049, 6.15], [-1.374, -0.049, 6.15], [-14.564, 3.898, 6.618], [-5.586, 3.898, 6.618], [-8.418, -0.275, 6.618], [-11.406, 1.843, 6.478], [-2.428, 1.843, 6.478], [-8.574, 6.015, 6.478], [-8.815, 3.041, 6.797], [-11.648, -1.131, 6.797], [-5.982, 7.214, 6.797], [-11.886, 4.89, 7.056], [-2.908, 4.89, 7.056], [-5.741, 0.718, 7.056], [-9.894, 4.713, 7.119], [-12.727, 0.54, 7.119], [-3.748, 0.54, 7.119], [-10.54, -2.712, 7.176], [-4.874, 5.633, 7.176], [-7.707, 1.461, 7.176], [-10.497, 2.239, 8.0], [-1.518, 2.239, 8.0], [-7.664, 6.412, 8.0], [-8.418, -1.578, 8.139], [-2.752, 6.767, 8.139], [-5.585, 2.595, 8.139], [-8.263, 3.43, 8.873], [-11.096, -0.743, 8.873], [-2.118, -0.743, 8.873], [-12.288, 4.28, 8.94], [-3.309, 4.28, 8.94], [-6.142, 0.107, 8.94], [-10.276, 3.95, 9.203], [-13.109, -0.222, 9.203], [-4.131, -0.222, 9.203], [-10.104, -2.263, 9.178], [-4.438, 6.082, 9.178], [-7.271, 1.909, 9.178], [-13.548, 3.1, 9.631], [-4.57, 3.1, 9.631], [-7.402, -1.072, 9.631], [-10.489, 1.04, 9.638], [-1.51, 1.04, 9.638], [-7.656, 5.212, 9.638], [-11.334, -3.472, 9.895], [-5.668, 4.873, 9.895], [-8.5, 0.7, 9.895], [-9.699, 5.748, 9.95], [-12.532, 1.576, 9.95], [-3.553, 1.576, 9.95], [-9.06, -1.806, 10.678], [-3.394, 6.539, 10.678], [-6.227, 2.367, 10.678], [-10.335, 2.782, 10.856], [-1.357, 2.782, 10.856], [-4.19, -1.39, 10.856], [-13.004, 3.569, 11.583], [-4.025, 3.57, 11.584], [-6.859, -0.603, 11.584], [-8.06, 4.451, 11.628], [-10.895, 0.278, 11.629], [-1.914, 0.278, 11.629], [-15.05, 4.117, 11.889], [-6.071, 4.116, 11.892], [-8.906, -0.059, 11.892], [-11.985, 2.045, 11.912], [-3.006, 2.047, 11.913], [-9.152, 6.218, 11.912], [-9.295, 3.251, 12.351], [-12.13, -0.922, 12.354], [-3.148, -0.922, 12.35], [-9.098, -2.982, 12.328], [-3.433, 5.363, 12.33], [-6.27, 1.194, 12.326], [-10.408, 5.033, 12.608], [-13.242, 0.86, 12.614], [-4.266, 0.86, 12.602], [-8.294, 1.724, 12.655], [-11.124, -2.445, 12.653], [-5.458, 5.9, 12.657], [-10.966, 2.541, 13.405], [-1.987, 2.538, 13.409], [-4.818, -1.63, 13.405], [-8.898, -1.253, 13.525], [-3.23, 7.092, 13.519], [-6.065, 2.919, 13.523], [-8.828, 3.696, 14.347], [-11.657, -0.475, 14.356], [-2.681, -0.471, 14.36], [-12.797, 4.606, 14.373], [-3.824, 4.604, 14.383], [-6.658, 0.435, 14.382], [-10.811, 4.398, 14.519], [-1.834, 4.395, 14.524], [-4.668, 0.227, 14.498], [-7.745, 2.118, 14.688], [-10.569, -2.051, 14.685], [-4.909, 6.292, 14.691], [-14.109, 3.331, 15.025], [-5.129, 3.323, 15.035], [-7.959, -0.85, 15.035], [-10.974, 1.272, 14.973], [-1.991, 1.273, 14.989], [-8.143, 5.435, 14.97], [-9.012, 1.018, 15.383], [-11.828, -3.164, 15.373], [-6.182, 5.198, 15.375], [-6.792, -2.237, 15.329], [-12.943, 1.93, 15.345], [-3.978, 1.92, 15.336], [-9.478, -1.491, 16.028], [-3.806, 6.852, 16.02], [-6.654, 2.696, 16.018], [-9.829, 0.422, 18.243], [-12.896, 1.978, 18.248], [-15.809, 0.14, 18.354], [-7.014, 2.308, 18.524], [-13.062, 5.332, 18.307], [-16.007, 3.567, 18.459], [-18.822, 1.59, 18.215], [-9.99, 3.9, 18.01], [-12.766, -1.394, 17.978], [-19.079, 5.113, 18.15], [-10.05, 7.248, 18.333], [-8.086, 0.44, 21.138], [-11.046, 2.069, 21.028], [-13.972, 0.165, 21.022], [-16.917, -1.72, 21.119], [-11.234, 5.421, 21.02], [-14.135, 3.552, 21.156], [-17.105, 1.657, 21.081], [-8.248, 4.005, 21.002], [-14.362, 6.966, 20.932], [-17.234, 5.161, 21.036], [-20.082, 3.234, 21.059], [-10.039, 0.503, 23.745], [-13.09, 2.02, 23.745], [-16.01, 0.124, 23.745], [-7.119, 2.4, 23.745], [-13.221, 5.434, 23.745], [-16.141, 3.538, 23.745], [-19.061, 1.641, 23.745], [-10.17, 3.917, 23.745], [-12.959, -1.394, 23.745], [-19.192, 5.055, 23.745], [-10.301, 7.331, 23.745], [-8.049, 0.63, 26.503], [-11.1, 2.147, 26.503], [-14.02, 0.25, 26.503], [-16.94, -1.646, 26.503], [-11.23, 5.561, 26.503], [-14.151, 3.664, 26.503], [-17.071, 1.768, 26.503], [-8.18, 4.043, 26.503], [-14.281, 7.078, 26.503], [-17.202, 5.181, 26.503], [-20.122, 3.285, 26.503]]}, "run_times": ["search of a film's placings with PET-MAD (164 atoms): 96 s on 16 vCPUs (AMD EPYC).", "r²SCAN+rVV10 relaxation of a slab, 5 runs (44 to 164 atoms): 57 to 484 s each on 16 vCPUs (AMD EPYC, Intel Xeon).", "r²SCAN+rVV10 levels of a slab (164 atoms): 200 s on 16 vCPUs (Intel Xeon)."]}